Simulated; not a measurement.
{"formula": "SrLaMg2", "space_group": "P4/mmm", "property": "orbital make-up of the electronic states", "method": {"name": "r²SCAN, with Löwdin's projections of the states", "program": "our DFT code", "known_error": "In our tests on 61 crystals, our DFT code and VASP agreed within 0.05 eV on a centre and 1 point on a share nine times in ten, but another choice of orbitals often changes a share by 10 to 60% of itself, and typically moves a centre by 0.1 eV, or by 0.3 for an early metal's d and 0.7 for a metal's p."}, "notes": ["Our DFT code projects the states on free atoms' orbitals, made orthogonal by Löwdin's method, and our own script averages over energy, so counts and shares are approximate.", "A shell's centre is the mean energy of the middle 80% of its filled states, over all its element's atoms, and its marks are the means around their 10% and 90% points. Its count includes its share of the bonds, so a formally empty shell has one too.", "Energies are from the Fermi level, and states are counted down to −12 eV, or −17 for La 5d. A shell may have gaps between its marks, so its centre is a mean and needn't be a level. Weight in a distant band can pull a mark far out, and the centre too.", "Densities of states are of both spins, and are converged to about 5%, except beside narrow peaks and in dips. Those at the Fermi level are averaged over about 0.1 eV, so beside a steep edge they take in its tail.", "The rest of the states lies in shells that aren't named, such as most elements' outer s, or in no orbital, as between the atoms. Most metals' empty p shells aren't projected on, so their neighbours' counts and shares take in part of that weight.", "The empty d shell of Sr is projected on for the shares, and not for the counts.", "The d shells of Sr and La are wide enough to take in part of the neighbours' states, so their weight in the filled states and at the Fermi level can be too high.", "The f shell of La is empty in the free atom, so its count is mixed in from other states, and its weight in the filled states and at the Fermi level depends much on the projection."], "caution": "The crystal's structure or ground state is in some doubt; see the notes after the results.", "values": {"filled_shells": {"La 5d": {"electrons_per_atom": 2.9, "centre_eV": -1.07, "lower_mark_eV": -2.6, "upper_mark_eV": -0.2}, "La 4f": {"electrons_per_atom": 0.1, "centre_eV": -0.62, "lower_mark_eV": -1.7, "upper_mark_eV": -0.1}}, "states_at_the_fermi_level_per_eV_per_atom": 0.67, "mean_states_per_eV_per_atom_in_ranges_from_the_fermi_level": {"−1.5 to 0 eV": 0.77, "−0.3 to 0 eV": 0.6, "0 to 0.3 eV": 1.13, "0 to 1.5 eV": 1.09}, "shares_at_the_fermi_level_percent": {"La 5d": 47, "Sr 4d": 24, "La 4f": 4, "the rest": 25}, "states_at_the_fermi_level_per_eV_per_atom_of_its_element": {"Sr 4d": 0.65, "La 5d": 1.26, "La 4f": 0.11}}, "structure": {"cell": {"a": 5.794, "c": 4.056}, "sites": [["Sr", "1a", 0, 0, 0], ["La", "1c", 0.5, 0.5, 0], ["Mg", "2e", 0, 0.5, 0.5]], "relaxed_in": "r²SCAN", "starting_structure": "a calculated one from the Alexandria database"}, "ground_state": {"method": "r²SCAN", "program": "our DFT code", "energy_above_hull_meV_per_atom": 43, "magnetic_order": "antiferromagnetic", "kind_of_order_is_decided_in_this_method": false}, "notes_on_the_results": {"notes": ["Within 1.5 eV of the Fermi level the density of states, per eV and atom and averaged over about 0.1 eV, is highest (3.82) at the upper end of that range. Within 1.5 eV of the Fermi level it is lowest (0.28) at the lower end of that range.", "The remaining notes are on the crystal's structure and ground state.", "Another structure of this formula, one from Alexandria in space group P4/mmm too but with its atoms arranged differently, lies 7 meV per atom below the crystal.", "The magnetic order is undecided, since the lowest states are too close to rank with confidence. Only some starts reach its moments, and DFT often gives such a metal moments that the real one lacks, so this one's may not be real."]}, "run_times": {"this_property": ["Our DFT code, r²SCAN single point with density of states, 4 runs (8 atoms, 6×6×6 k-mesh, 12×12×12 k-mesh for the density of states, spin-polarised): 22 to 54 s each on 16 vCPUs, summing to 2.1 min.", "Of these, the runs added for the analysis of the shells (methods run: r²SCAN) used 13 vCPU-minutes.", "Of these, the runs added for the analysis of the Fermi level (methods run: r²SCAN) used 21 vCPU-minutes.", "A calculation may also rest on runs that weren't added for it."]}}